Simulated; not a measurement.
{"formula": "BiTeSe4", "space_group": "P2/m", "property": "plasma frequency and Fermi velocity", "method": {"name": "r²SCAN+rVV10", "program": "The DFT code and BoltzTraP2 26.3.1", "known_error": "In our tests on 28 metals, its plasma frequencies missed the measured ones by 13% in the median and were mostly too high, most of all in the magnets Fe and FeSn, at 1.7 and 2.6 times the measured."}, "notes": ["BoltzTraP2 interpolated the bands from 345 irreducible k-points. The sums over the Fermi surface are at 300 K, without spin–orbit coupling. The plasma frequency is Drude's, unscreened. All electrons are taken to have one mean free path λ, which isn't calculated. Correlations that make electrons heavier are left out."], "values": {"plasma_frequency_eV": 2.83, "rms_fermi_velocity_1e5_m_per_s": 4.16, "resistivity_times_mean_free_path_1e-16_ohm_m2": 26.8, "lowest_plasma_frequency_eV": 2.65, "highest_plasma_frequency_eV": 3.08, "resistivity_times_mean_free_path_along_best_axis_1e-16_ohm_m2": 22.6, "resistivity_times_mean_free_path_along_worst_axis_1e-16_ohm_m2": 29.8}, "structure": {"cell": {"a": 6.545, "b": 3.935, "c": 6.879, "beta": 110.63}, "sites": [["Bi", "1a", 0, 0, 0], ["Te", "1f", 0, 0.5, 0.5], ["Se", "2m", 0.2764, 0, 0.749], ["Se", "2n", 0.2802, 0.5, 0.2722]], "relaxed_in": "r²SCAN+rVV10", "starting_structure": "a calculated one from the Alexandria database"}, "ground_state": {"method": "r²SCAN+rVV10", "program": "dft", "energy_above_hull_meV_per_atom": 96, "magnetic_order": "none"}, "notes_on_the_results": {"notes": ["The plasma frequency is 3.08 eV at 14° from [10−1], 2.75 at 11° from [101] and 2.65 along b, with a root mean square of 2.83. On their own k-mesh, these sums have 0.49 states per eV and atom at the Fermi level.", "The resistivity times λ is 22.6 × 10⁻¹⁶ Ω m² at 11° from [10−1], 29.3 at 8° from [101] and 29.8 along b, with a harmonic mean of 26.8."]}, "run_times": {"this_property": ["r²SCAN+rVV10 single point with band energies, 3 runs (6 atoms, 250 k-points): from 11 s (bands at 345 k-points) to 12 s (bands at 134 k-points) on 16 vCPUs (AMD EPYC), summing to 34 s.", "BoltzTraP2, band interpolation and Boltzmann transport, 2 runs (6 atoms, 3 bands): 2 s (134 irreducible k-points) and 3 s (345 irreducible k-points) on 4 vCPUs (AMD EPYC).", "Together these used 9.4 vCPU-minutes."]}}